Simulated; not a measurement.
{"formula": "CaLa2Mg5", "space_group": "I4/mmm", "property": "magnetic moments under pressure", "method": {"name": "r²SCAN, from cells of slightly less and more volume with the shape and atoms relaxed, at 0 K", "program": "dft", "known_error": "In our tests of r²SCAN on three strongly magnetic metals, the net moment's fall with pressure was within 12% of the measured one in two of them, but three times too small in YFe₂, and in 29 crystals whose d ln m/d ln V was 1 or more, another meta-GGA found no magnetic order in half, and typically differed by a factor of two in the rest."}, "caution": "The crystal's structure or ground state is in some doubt; see the notes after the results.", "structure": {"cell": {"a": 5.189, "c": 17.169}, "sites": [["Ca", "2a", 0, 0, 0], ["La", "4e", 0, 0, 0.2609], ["Mg", "2b", 0, 0, 0.5], ["Mg", "8g", 0, 0.5, 0.1133]], "relaxed_in": "r²SCAN", "starting_structure": "a calculated one from the Alexandria database"}, "values": {"log_moment_slope_with_log_volume": 3.08, "hydrostatic_bulk_modulus_GPa": 31.7}, "ground_state": {"method": "r²SCAN", "program": "dft", "energy_above_hull_meV_per_atom": 63, "magnetic_order": "ferromagnetic", "kind_of_order_is_decided_in_this_method": false}, "notes_on_the_results": {"notes": ["With 2% less and more volume (steps of 0.02 in ln V), and the shape and atoms relaxed, in the same magnetic order, the pressure changes by +0.66 and −0.61 GPa, which is a bulk modulus of 31.7 GPa. Each 1% of volume changes a by 0.41% and c by 0.19%.", "The integral of the spin density's size, which is 0.05 μB per atom, changes by −6.34% when squeezed and by +5.96% when stretched, so d ln m/d ln V is 3.08. The net moment changes by −0.012 and +0.011 μB per formula unit.", "The remaining notes are on the crystal's structure and ground state.", "The magnetic order is undecided, since the lowest states are too close to rank with confidence. DFT often gives a metal weak moments that the real one lacks, so this one's may not be real."]}, "run_times": {"this_property": ["r²SCAN relaxation in a fixed cell, 5 runs (8 atoms, 392 k-points, spin-polarised): from 9 s (1 step) to 35 s (3 steps) on 16 vCPUs, summing to 99 s."]}}